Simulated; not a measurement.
{"material": "amorphous Ti₀.₉Al₀.₁O₁.₉₅ on GaN", "family": "amorphous insulators on GaN and silicon carbide", "design": {"channel": "GaN", "host": "Ti", "guest": "Al", "share": 0.1, "nitrogen": 0}, "what": "one periodic stack of amorphous Ti₀.₉Al₀.₁O₁.₉₅ and GaN(0001), with two interfaces", "formula": "Al4Ga120Ti34H18N120O83", "method": "Quenched from the melt with the learned potential PET-MAD, and partly relaxed in r²SCAN with the channel's inner planes held. The barriers use this stack's line-up, HSE06 edges for the channel, and dielectric-dependent PBE0 edges for the vibrating glass. The channel is two mirrored halves, whose backs are capped with hydrogen and face each other across a gap.", "check_against_measurements": {"summary": "Barriers for holes were compared with 18 photoemission values from three groups, mostly of simple oxides on GaN. A change of insulator within one group's values was 0.63 eV off, against 1.03 eV for predicting no change, but among the metal oxides alone it was hardly better than predicting no change. Barriers for electrons failed the same check (1.6 eV off, no better than no change), and oxynitrides, the interface's own dipole and the other properties are unchecked.", "properties": {"barrier for holes": {"bar": "missed, with an error in a change of 0.63 eV, where 0.5 was allowed and predicting no change gives 1.03", "least_change_taken_as_resolved": "0.65 eV"}}, "failed": {"barrier for electrons": "an error in a change of 1.63 eV, against a bar of 0.50 and 1.60 for predicting no change"}}, "known_limit": "Against 12 measured cases on GaN and SiC, ten of this method's conduction edges were within about 0.8 eV, as often high as low. MgO's was about 3 eV too low, and that of an oxide of Al and Ti 1.5 eV too high. So a change in the barrier for electrons between insulators was no better than predicting none.", "caveats": ["By our own rule, a cell is partly crystallised if its cations' strongest Bragg peak is over half a perfect crystal's. Glassy ones have 0.15 to 0.4 of it, and some lie between.", "The hybrid's gaps of these glasses can miss those of real films by about 2 eV either way. Silica's is 9.9 eV against a measured 8.9 (Afanas'ev and Stesmans, 2000), and MgO's barriers on GaN are 2.3 eV for holes and 0.1 for electrons, against a measured 1.2 and 2.8 (Supardan and colleagues, 2019)."], "why_null": "On GaN, this method put the conduction edge about 3 eV too low for MgO, and 1.5 eV too high for an oxide of Al and Ti, so it gives no barrier for electrons for insulators like those.", "against_photoemission": "This very pair wasn't compared. In the check's TiO₂ on GaN, the insulator's conduction edge over the channel's valence edge is 0.53 eV above one group's measured value, and the barrier for holes is 0.34 eV above one group's measured value. This design may miss by another amount.", "quench_ps": 13.8, "partly_crystallised": false, "strongest_bragg_peak_of_the_cations": 0.234, "barriers_ev": {"electrons": null, "holes": 1.05}, "r2scan_gap_at_one_k_point_ev": 1.982, "largest_force_left_ev_angstrom": 0.073, "structure_from_learned_potential": {"lattice_angstrom": [[9.567, 5.524, 0.0], [-9.567, 5.524, 0.0], [0.0, 0.0, 45.875]], "sites_fractional": [["Ga", 0.0051, 0.5001, 0.6141], ["Ga", 0.161, 0.8299, 0.6109], ["Ga", 0.0015, 0.9987, 0.6096], ["Ga", 0.167, 0.3297, 0.6115], ["Ga", 0.3316, 0.6717, 0.6117], ["Ga", 0.3316, 0.1661, 0.6114], ["Ga", 0.4983, 0.501, 0.6105], ["Ga", 0.6618, 0.8341, 0.6117], ["Ga", 0.4984, 0.0029, 0.6124], ["Ga", 0.6666, 0.3347, 0.6108], ["Ga", 0.8304, 0.6702, 0.6108], ["Ga", 0.8303, 0.1592, 0.613], ["N", 0.1636, 0.6646, 0.5969], ["N", 0.33, 0.9985, 0.5982], ["N", 0.1681, 0.167, 0.5965], ["N", 0.3304, 0.5023, 0.5984], ["N", 0.4981, 0.8376, 0.5972], ["N", 0.4988, 0.3339, 0.5972], ["N", 0.6636, 0.6679, 0.5967], ["N", 0.8322, 0.9956, 0.5973], ["N", 0.6675, 0.1669, 0.598], ["N", 0.8368, 0.5026, 0.5997], ["N", 0.9972, 0.8304, 0.5958], ["N", 0.9971, 0.3291, 0.5992], ["Ga", 0.1661, 0.666, 0.5551], ["Ga", 0.333, 0.9995, 0.5554], ["Ga", 0.1672, 0.1669, 0.5546], ["Ga", 0.3328, 0.5006, 0.5554], ["Ga", 0.4998, 0.834, 0.5551], ["Ga", 0.4998, 0.3334, 0.5549], ["Ga", 0.6665, 0.6673, 0.5548], ["Ga", 0.8329, 0.9992, 0.555], ["Ga", 0.6669, 0.1661, 0.5554], ["Ga", 0.8349, 0.5009, 0.5559], ["Ga", 0.9998, 0.8328, 0.5543], ["Ga", 0.9993, 0.3327, 0.556], ["N", 0.0, 0.5, 0.541], ["N", 0.1667, 0.8333, 0.541], ["N", 0.0, 0.0, 0.541], ["N", 0.1667, 0.3333, 0.541], ["N", 0.3333, 0.6667, 0.541], ["N", 0.3333, 0.1667, 0.541], ["N", 0.5, 0.5, 0.541], ["N", 0.6667, 0.8333, 0.541], ["N", 0.5, 0.0, 0.541], ["N", 0.6667, 0.3333, 0.541], ["N", 0.8333, 0.6667, 0.541], ["N", 0.8333, 0.1667, 0.541], ["Ga", 0.0, 0.5, 0.4984], ["Ga", 0.1667, 0.8333, 0.4984], ["Ga", 0.0, 0.0, 0.4984], ["Ga", 0.1667, 0.3333, 0.4984], ["Ga", 0.3333, 0.6667, 0.4984], ["Ga", 0.3333, 0.1667, 0.4984], ["Ga", 0.5, 0.5, 0.4984], ["Ga", 0.6667, 0.8333, 0.4984], ["Ga", 0.5, 0.0, 0.4984], ["Ga", 0.6667, 0.3333, 0.4984], ["Ga", 0.8333, 0.6667, 0.4984], ["Ga", 0.8333, 0.1667, 0.4984], ["N", 0.1667, 0.6667, 0.4844], ["N", 0.3333, 1.0, 0.4844], ["N", 0.1667, 0.1667, 0.4844], ["N", 0.3333, 0.5, 0.4844], ["N", 0.5, 0.8333, 0.4844], ["N", 0.5, 0.3333, 0.4844], ["N", 0.6667, 0.6667, 0.4844], ["N", 0.8333, 1.0, 0.4844], ["N", 0.6667, 0.1667, 0.4844], ["N", 0.8333, 0.5, 0.4844], ["N", 0.0, 0.8333, 0.4844], ["N", 1.0, 0.3333, 0.4844], ["Ga", 0.1667, 0.6667, 0.4418], ["Ga", 0.3333, 1.0, 0.4418], ["Ga", 0.1667, 0.1667, 0.4418], ["Ga", 0.3333, 0.5, 0.4418], ["Ga", 0.5, 0.8333, 0.4418], ["Ga", 0.5, 0.3333, 0.4418], ["Ga", 0.6667, 0.6667, 0.4418], ["Ga", 0.8333, 1.0, 0.4418], ["Ga", 0.6667, 0.1667, 0.4418], ["Ga", 0.8333, 0.5, 0.4418], ["Ga", 0.0, 0.8333, 0.4418], ["Ga", 1.0, 0.3333, 0.4418], ["N", 0.0, 0.5, 0.4278], ["N", 0.1667, 0.8333, 0.4278], ["N", 0.0, 0.0, 0.4278], ["N", 0.1667, 0.3333, 0.4278], ["N", 0.3333, 0.6667, 0.4278], ["N", 0.3333, 0.1667, 0.4278], ["N", 0.5, 0.5, 0.4278], ["N", 0.6667, 0.8333, 0.4278], ["N", 0.5, 0.0, 0.4278], ["N", 0.6667, 0.3333, 0.4278], ["N", 0.8333, 0.6667, 0.4278], ["N", 0.8333, 0.1667, 0.4278], ["Ga", 0.0, 0.5, 0.3851], ["Ga", 0.1667, 0.8333, 0.3851], ["Ga", 0.0, 0.0, 0.3851], ["Ga", 0.1667, 0.3333, 0.3851], ["Ga", 0.3333, 0.6667, 0.3851], ["Ga", 0.3333, 0.1667, 0.3851], ["Ga", 0.5, 0.5, 0.3851], ["Ga", 0.6667, 0.8333, 0.3851], ["Ga", 0.5, 0.0, 0.3851], ["Ga", 0.6667, 0.3333, 0.3851], ["Ga", 0.8333, 0.6667, 0.3851], ["Ga", 0.8333, 0.1667, 0.3851], ["N", 0.1667, 0.6667, 0.3712], ["N", 0.3333, 1.0, 0.3712], ["N", 0.1667, 0.1667, 0.3712], ["N", 0.3333, 0.5, 0.3712], ["N", 0.5, 0.8333, 0.3712], ["N", 0.5, 0.3333, 0.3712], ["N", 0.6667, 0.6667, 0.3712], ["N", 0.8333, 1.0, 0.3712], ["N", 0.6667, 0.1667, 0.3712], ["N", 0.8333, 0.5, 0.3712], ["N", 0.0, 0.8333, 0.3712], ["N", 1.0, 0.3333, 0.3712], ["H", 0.3333, 1.0, 0.349], ["H", 0.1667, 0.1667, 0.349], ["H", 0.3333, 0.5, 0.349], ["H", 0.5, 0.8333, 0.349], ["H", 0.6667, 0.6667, 0.349], ["H", 0.6667, 0.1667, 0.349], ["H", 0.8333, 0.5, 0.349], ["H", 0.0, 0.8333, 0.349], ["H", 1.0, 0.3333, 0.349], ["Ga", 0.984, 0.4786, 0.0001], ["Ga", 0.1625, 0.8322, 0.9967], ["Ga", 0.9963, 0.9998, 0.0012], ["Ga", 0.1708, 0.3339, 0.0011], ["Ga", 0.3315, 0.6641, 0.0018], ["Ga", 0.333, 0.1664, 0.0012], ["Ga", 0.5038, 0.5017, 0.001], ["Ga", 0.6664, 0.8381, 0.9995], ["Ga", 0.4964, 0.9972, 0.002], ["Ga", 0.6813, 0.3328, 0.9953], ["Ga", 0.8313, 0.6655, 0.0025], ["Ga", 0.8365, 0.1867, 0.0006], ["N", 0.1578, 0.6599, 0.0105], ["N", 0.3275, 0.9944, 0.0135], ["N", 0.165, 0.1635, 0.0141], ["N", 0.3386, 0.5023, 0.0152], ["N", 0.498, 0.8314, 0.0146], ["N", 0.5044, 0.3338, 0.0129], ["N", 0.6672, 0.6731, 0.0142], ["N", 0.8304, 0.0089, 0.0128], ["N", 0.6589, 0.1628, 0.0143], ["N", 0.8309, 0.5011, 0.015], ["N", 0.0001, 0.8328, 0.0137], ["N", 0.0097, 0.3327, 0.0169], ["Ga", 0.1645, 0.6656, 0.0553], ["Ga", 0.3321, 0.9989, 0.0564], ["Ga", 0.1665, 0.1667, 0.0566], ["Ga", 0.3341, 0.5, 0.0571], ["Ga", 0.5005, 0.8332, 0.0569], ["Ga", 0.502, 0.3337, 0.0556], ["Ga", 0.6664, 0.6676, 0.0568], ["Ga", 0.8326, 0.0018, 0.056], ["Ga", 0.6659, 0.1673, 0.0565], ["Ga", 0.8322, 0.4988, 0.0567], ["Ga", 0.0008, 0.8332, 0.0564], ["Ga", 0.0014, 0.3333, 0.0579], ["N", 0.0, 0.5, 0.0706], ["N", 0.1667, 0.8333, 0.0706], ["N", 0.0, 0.0, 0.0706], ["N", 0.1667, 0.3333, 0.0706], ["N", 0.3333, 0.6667, 0.0706], ["N", 0.3333, 0.1667, 0.0706], ["N", 0.5, 0.5, 0.0706], ["N", 0.6667, 0.8333, 0.0706], ["N", 0.5, 0.0, 0.0706], ["N", 0.6667, 0.3333, 0.0706], ["N", 0.8333, 0.6667, 0.0706], ["N", 0.8333, 0.1667, 0.0706], ["Ga", 0.0, 0.5, 0.1132], ["Ga", 0.1667, 0.8333, 0.1132], ["Ga", 0.0, 0.0, 0.1132], ["Ga", 0.1667, 0.3333, 0.1132], ["Ga", 0.3333, 0.6667, 0.1132], ["Ga", 0.3333, 0.1667, 0.1132], ["Ga", 0.5, 0.5, 0.1132], ["Ga", 0.6667, 0.8333, 0.1132], ["Ga", 0.5, 0.0, 0.1132], ["Ga", 0.6667, 0.3333, 0.1132], ["Ga", 0.8333, 0.6667, 0.1132], ["Ga", 0.8333, 0.1667, 0.1132], ["N", 0.1667, 0.6667, 0.1272], ["N", 0.3333, 1.0, 0.1272], ["N", 0.1667, 0.1667, 0.1272], ["N", 0.3333, 0.5, 0.1272], ["N", 0.5, 0.8333, 0.1272], ["N", 0.5, 0.3333, 0.1272], ["N", 0.6667, 0.6667, 0.1272], ["N", 0.8333, 1.0, 0.1272], ["N", 0.6667, 0.1667, 0.1272], ["N", 0.8333, 0.5, 0.1272], ["N", 0.0, 0.8333, 0.1272], ["N", 1.0, 0.3333, 0.1272], ["Ga", 0.1667, 0.6667, 0.1698], ["Ga", 0.3333, 1.0, 0.1698], ["Ga", 0.1667, 0.1667, 0.1698], ["Ga", 0.3333, 0.5, 0.1698], ["Ga", 0.5, 0.8333, 0.1698], ["Ga", 0.5, 0.3333, 0.1698], ["Ga", 0.6667, 0.6667, 0.1698], ["Ga", 0.8333, 1.0, 0.1698], ["Ga", 0.6667, 0.1667, 0.1698], ["Ga", 0.8333, 0.5, 0.1698], ["Ga", 0.0, 0.8333, 0.1698], ["Ga", 1.0, 0.3333, 0.1698], ["N", 0.0, 0.5, 0.1838], ["N", 0.1667, 0.8333, 0.1838], ["N", 0.0, 0.0, 0.1838], ["N", 0.1667, 0.3333, 0.1838], ["N", 0.3333, 0.6667, 0.1838], ["N", 0.3333, 0.1667, 0.1838], ["N", 0.5, 0.5, 0.1838], ["N", 0.6667, 0.8333, 0.1838], ["N", 0.5, 0.0, 0.1838], ["N", 0.6667, 0.3333, 0.1838], ["N", 0.8333, 0.6667, 0.1838], ["N", 0.8333, 0.1667, 0.1838], ["Ga", 0.0, 0.5, 0.2265], ["Ga", 0.1667, 0.8333, 0.2265], ["Ga", 0.0, 0.0, 0.2265], ["Ga", 0.1667, 0.3333, 0.2265], ["Ga", 0.3333, 0.6667, 0.2265], ["Ga", 0.3333, 0.1667, 0.2265], ["Ga", 0.5, 0.5, 0.2265], ["Ga", 0.6667, 0.8333, 0.2265], ["Ga", 0.5, 0.0, 0.2265], ["Ga", 0.6667, 0.3333, 0.2265], ["Ga", 0.8333, 0.6667, 0.2265], ["Ga", 0.8333, 0.1667, 0.2265], ["N", 0.1667, 0.6667, 0.2404], ["N", 0.3333, 1.0, 0.2404], ["N", 0.1667, 0.1667, 0.2404], ["N", 0.3333, 0.5, 0.2404], ["N", 0.5, 0.8333, 0.2404], ["N", 0.5, 0.3333, 0.2404], ["N", 0.6667, 0.6667, 0.2404], ["N", 0.8333, 1.0, 0.2404], ["N", 0.6667, 0.1667, 0.2404], ["N", 0.8333, 0.5, 0.2404], ["N", 0.0, 0.8333, 0.2404], ["N", 1.0, 0.3333, 0.2404], ["H", 0.3333, 1.0, 0.2626], ["H", 0.1667, 0.1667, 0.2626], ["H", 0.3333, 0.5, 0.2626], ["H", 0.5, 0.8333, 0.2626], ["H", 0.6667, 0.6667, 0.2626], ["H", 0.6667, 0.1667, 0.2626], ["H", 0.8333, 0.5, 0.2626], ["H", 0.0, 0.8333, 0.2626], ["H", 1.0, 0.3333, 0.2626], ["O", 0.8164, 0.1035, 0.6511], ["O", 0.6341, 0.9795, 0.6989], ["O", 0.6575, 0.5803, 0.7018], ["Ti", 0.1619, 0.6964, 0.6781], ["O", 0.0083, 0.7124, 0.6972], ["O", 0.7886, 0.4837, 0.9102], ["Ti", 0.2729, 0.237, 0.6816], ["Ti", 0.6552, 0.5132, 0.9382], ["O", 0.9163, 0.114, 0.8629], ["Ti", 0.6301, 0.6657, 0.6715], ["O", 0.4804, 0.6867, 0.6965], ["O", 0.4452, 0.3411, 0.9142], ["Ti", 0.8232, 0.856, 0.936], ["Ti", 0.9552, 0.2036, 0.7622], ["O", 0.723, 0.6743, 0.9136], ["O", 0.7807, 0.1975, 0.9085], ["O", 0.184, 0.9973, 0.8831], ["Ti", 0.4496, 0.8236, 0.7742], ["Ti", 0.8975, 0.6982, 0.8189], ["Ti", 0.8783, 0.6677, 0.8952], ["O", 0.3534, 0.1775, 0.6519], ["O", 0.8158, 0.5282, 0.8026], ["O", 0.3241, 0.8338, 0.696], ["Al", 0.8572, 0.3734, 0.8973], ["O", 0.8333, 0.8192, 0.8088], ["Ti", 0.8844, 0.0092, 0.8268], ["O", 0.5026, 0.5321, 0.8755], ["O", 0.3198, 0.795, 0.9131], ["O", 0.8551, 0.8989, 0.6902], ["O", 0.7862, 0.6245, 0.9631], ["O", 0.5678, 0.337, 0.8537], ["Ti", 0.2598, 0.7297, 0.8255], ["O", 0.4552, 0.5005, 0.7416], ["Ti", 0.4939, 0.446, 0.8431], ["O", 0.969, 0.2458, 0.6934], ["O", 0.0893, 0.3806, 0.7595], ["O", 0.4002, 0.0498, 0.9108], ["O", 0.3264, 0.718, 0.6504], ["O", 0.8259, 0.0887, 0.7327], ["O", 0.2615, 0.3844, 0.7013], ["O", 0.5153, 0.5207, 0.6503], ["O", 0.6095, 0.3286, 0.9559], ["O", 0.6049, 0.0827, 0.8635], ["O", 0.8487, 0.333, 0.9752], ["O", 0.3332, 0.101, 0.8183], ["Ti", 0.1756, 0.8704, 0.9174], ["Ti", 0.5268, 0.1978, 0.6728], ["Ti", 0.4478, 0.2043, 0.9354], ["O", 0.0181, 0.5958, 0.7526], ["O", 0.0467, 0.0083, 0.843], ["O", 0.9811, 0.8573, 0.9124], ["Ti", 0.2009, 0.9739, 0.8421], ["O", 0.307, 0.3303, 0.8518], ["Al", 0.9364, 0.6654, 0.7337], ["O", 0.8472, 0.6679, 0.8576], ["O", 0.1912, 0.3668, 0.9627], ["O", 0.1517, 0.2113, 0.8997], ["O", 0.4345, 0.7416, 0.8137], ["O", 0.3053, 0.519, 0.9107], ["O", 0.0635, 0.1223, 0.7578], ["O", 0.5695, 0.5793, 0.8142], ["Ti", 0.4466, 0.9544, 0.885], ["Ti", 0.4926, 0.8416, 0.9409], ["O", 0.5486, 0.3026, 0.7604], ["O", 0.7594, 0.5216, 0.7434], ["Ti", 0.1902, 0.6012, 0.8967], ["O", 0.2273, 0.6213, 0.8592], ["O", 0.794, 0.271, 0.7578], ["O", 0.3211, 0.6631, 0.7531], ["O", 0.8151, 0.7099, 0.6503], ["Al", 0.135, 0.5543, 0.765], ["O", 0.0548, 0.5027, 0.6535], ["Ti", 0.5649, 0.4364, 0.7285], ["O", 0.3525, 0.8956, 0.7957], ["Ti", 0.6191, 0.7611, 0.8116], ["O", 0.1805, 0.3097, 0.6515], ["O", 0.5243, 0.0105, 0.7573], ["O", 0.6249, 0.2062, 0.7057], ["O", 0.6159, 0.8158, 0.6512], ["O", 0.1798, 0.5567, 0.7026], ["O", 0.499, 0.9778, 0.9612], ["Ti", 0.035, 0.0481, 0.8857], ["O", 0.045, 0.9905, 0.6477], ["O", 0.6251, 0.2255, 0.8036], ["O", 0.1179, 0.7941, 0.6499], ["O", 0.8971, 0.1293, 0.7999], ["O", 0.3217, 0.8956, 0.8558], ["Ti", 0.3508, 0.5613, 0.7206], ["O", 0.6176, 0.8311, 0.7757], ["Ti", 0.7324, 0.3858, 0.7729], ["Ti", 0.4229, 0.0904, 0.7841], ["O", 0.9434, 0.9504, 0.9631], ["O", 0.095, 0.7948, 0.8245], ["O", 0.1552, 0.596, 0.8023], ["O", 0.1622, 0.0776, 0.7018], ["O", 0.3654, 0.6718, 0.9608], ["O", 0.3161, 0.1473, 0.961], ["Ti", 0.8239, 0.0506, 0.6876], ["O", 0.5781, 0.9085, 0.9034], ["O", 0.99, 0.8378, 0.7455], ["O", 0.7014, 0.9045, 0.8398], ["O", 0.2886, 0.0596, 0.7591], ["O", 0.6555, 0.3235, 0.6508], ["Ti", 0.1212, 0.0157, 0.7412], ["O", 0.4981, 0.0219, 0.6535], ["O", 0.8524, 0.987, 0.9085], ["O", 0.0331, 0.4503, 0.905], ["O", 0.1614, 0.8456, 0.9555], ["O", 0.8268, 0.3552, 0.8593], ["O", 0.4998, 0.5154, 0.9591], ["Al", 0.336, 0.5045, 0.9484], ["Ti", 0.7543, 0.0617, 0.8856], ["Ti", 0.3272, 0.3796, 0.89], ["O", 0.6559, 0.8378, 0.957], ["Ti", 0.6712, 0.1161, 0.7326], ["O", 0.0682, 0.6978, 0.8992], ["Ti", 0.9702, 0.8437, 0.6715], ["Ti", 0.4735, 0.8527, 0.6753], ["O", 0.4487, 0.2948, 0.6994], ["Ti", 0.1084, 0.3931, 0.6786], ["Ti", 0.6612, 0.2538, 0.8426]]}, "structure_after_r2scan": {"lattice_angstrom": [[9.567, 5.524, 0.0], [-9.567, 5.524, 0.0], [0.0, 0.0, 45.875]], "sites_fractional": [["Ga", 0.0073, 0.499, 0.6141], ["Ga", 0.1628, 0.8293, 0.6111], ["Ga", 0.0033, 0.9979, 0.6098], ["Ga", 0.1686, 0.3288, 0.6116], ["Ga", 0.3335, 0.6714, 0.6117], ["Ga", 0.3338, 0.1655, 0.6113], ["Ga", 0.5, 0.5001, 0.6105], ["Ga", 0.6636, 0.8328, 0.6118], ["Ga", 0.5005, 0.0021, 0.6124], ["Ga", 0.6683, 0.3338, 0.6108], ["Ga", 0.8322, 0.6695, 0.6108], ["Ga", 0.8323, 0.1578, 0.6132], ["N", 0.1654, 0.6642, 0.5971], ["N", 0.3321, 0.9977, 0.5983], ["N", 0.1699, 0.1661, 0.5967], ["N", 0.3321, 0.5016, 0.5985], ["N", 0.5002, 0.8371, 0.5973], ["N", 0.5008, 0.3333, 0.5973], ["N", 0.6653, 0.667, 0.5968], ["N", 0.8338, 0.9946, 0.5974], ["N", 0.6695, 0.1661, 0.5982], ["N", 0.8387, 0.5019, 0.5998], ["N", 0.9991, 0.8298, 0.596], ["N", 0.9989, 0.3282, 0.5993], ["Ga", 0.1662, 0.6661, 0.5551], ["Ga", 0.3332, 0.9994, 0.5554], ["Ga", 0.1674, 0.1668, 0.5546], ["Ga", 0.333, 0.5006, 0.5554], ["Ga", 0.5001, 0.8341, 0.5551], ["Ga", 0.4999, 0.3334, 0.5549], ["Ga", 0.6667, 0.6673, 0.5548], ["Ga", 0.8331, 0.9991, 0.5551], ["Ga", 0.6671, 0.166, 0.5555], ["Ga", 0.8351, 0.5008, 0.5559], ["Ga", 0.9999, 0.8328, 0.5544], ["Ga", 0.9995, 0.3326, 0.556], ["N", 0.0, 0.5, 0.541], ["N", 0.1667, 0.8333, 0.541], ["N", 0.0, 0.0, 0.541], ["N", 0.1667, 0.3333, 0.541], ["N", 0.3333, 0.6667, 0.541], ["N", 0.3333, 0.1667, 0.541], ["N", 0.5, 0.5, 0.541], ["N", 0.6667, 0.8333, 0.541], ["N", 0.5, 0.0, 0.541], ["N", 0.6667, 0.3333, 0.541], ["N", 0.8333, 0.6667, 0.541], ["N", 0.8333, 0.1667, 0.541], ["Ga", 0.0, 0.5, 0.4984], ["Ga", 0.1667, 0.8333, 0.4984], ["Ga", 0.0, 0.0, 0.4984], ["Ga", 0.1667, 0.3333, 0.4984], ["Ga", 0.3333, 0.6667, 0.4984], ["Ga", 0.3333, 0.1667, 0.4984], ["Ga", 0.5, 0.5, 0.4984], ["Ga", 0.6667, 0.8333, 0.4984], ["Ga", 0.5, 0.0, 0.4984], ["Ga", 0.6667, 0.3333, 0.4984], ["Ga", 0.8333, 0.6667, 0.4984], ["Ga", 0.8333, 0.1667, 0.4984], ["N", 0.1667, 0.6667, 0.4844], ["N", 0.3333, 1.0, 0.4844], ["N", 0.1667, 0.1667, 0.4844], ["N", 0.3333, 0.5, 0.4844], ["N", 0.5, 0.8333, 0.4844], ["N", 0.5, 0.3333, 0.4844], ["N", 0.6667, 0.6667, 0.4844], ["N", 0.8333, 1.0, 0.4844], ["N", 0.6667, 0.1667, 0.4844], ["N", 0.8333, 0.5, 0.4844], ["N", 0.0, 0.8333, 0.4844], ["N", 1.0, 0.3333, 0.4844], ["Ga", 0.1667, 0.6667, 0.4418], ["Ga", 0.3333, 1.0, 0.4418], ["Ga", 0.1667, 0.1667, 0.4418], ["Ga", 0.3333, 0.5, 0.4418], ["Ga", 0.5, 0.8333, 0.4418], ["Ga", 0.5, 0.3333, 0.4418], ["Ga", 0.6667, 0.6667, 0.4418], ["Ga", 0.8333, 1.0, 0.4418], ["Ga", 0.6667, 0.1667, 0.4418], ["Ga", 0.8333, 0.5, 0.4418], ["Ga", 0.0, 0.8333, 0.4418], ["Ga", 1.0, 0.3333, 0.4418], ["N", 0.0, 0.5, 0.4278], ["N", 0.1667, 0.8333, 0.4278], ["N", 0.0, 0.0, 0.4278], ["N", 0.1667, 0.3333, 0.4278], ["N", 0.3333, 0.6667, 0.4278], ["N", 0.3333, 0.1667, 0.4278], ["N", 0.5, 0.5, 0.4278], ["N", 0.6667, 0.8333, 0.4278], ["N", 0.5, 0.0, 0.4278], ["N", 0.6667, 0.3333, 0.4278], ["N", 0.8333, 0.6667, 0.4278], ["N", 0.8333, 0.1667, 0.4278], ["Ga", 0.0, 0.5, 0.3851], ["Ga", 0.1667, 0.8333, 0.3851], ["Ga", 0.0, 0.0, 0.3851], ["Ga", 0.1667, 0.3333, 0.3851], ["Ga", 0.3333, 0.6667, 0.3851], ["Ga", 0.3333, 0.1667, 0.3851], ["Ga", 0.5, 0.5, 0.3851], ["Ga", 0.6667, 0.8333, 0.3851], ["Ga", 0.5, 0.0, 0.3851], ["Ga", 0.6667, 0.3333, 0.3851], ["Ga", 0.8333, 0.6667, 0.3851], ["Ga", 0.8333, 0.1667, 0.3851], ["N", 0.1667, 0.6667, 0.3712], ["N", 0.3333, 1.0, 0.3712], ["N", 0.1667, 0.1667, 0.3712], ["N", 0.3333, 0.5, 0.3712], ["N", 0.5, 0.8333, 0.3712], ["N", 0.5, 0.3333, 0.3712], ["N", 0.6667, 0.6667, 0.3712], ["N", 0.8333, 1.0, 0.3712], ["N", 0.6667, 0.1667, 0.3712], ["N", 0.8333, 0.5, 0.3712], ["N", 0.0, 0.8333, 0.3712], ["N", 1.0, 0.3333, 0.3712], ["H", 0.3333, 1.0, 0.349], ["H", 0.1667, 0.1667, 0.349], ["H", 0.3333, 0.5, 0.349], ["H", 0.5, 0.8333, 0.349], ["H", 0.6667, 0.6667, 0.349], ["H", 0.6667, 0.1667, 0.349], ["H", 0.8333, 0.5, 0.349], ["H", 0.0, 0.8333, 0.349], ["H", 1.0, 0.3333, 0.349], ["Ga", 0.9854, 0.4806, 0.9998], ["Ga", 0.1628, 0.8329, 0.9972], ["Ga", 0.998, 0.0022, 0.0013], ["Ga", 0.1723, 0.3362, 0.0007], ["Ga", 0.3327, 0.6662, 0.0014], ["Ga", 0.3346, 0.1668, 0.0001], ["Ga", 0.5043, 0.5031, 0.0012], ["Ga", 0.6669, 0.839, 0.9996], ["Ga", 0.4976, 0.9989, 0.0019], ["Ga", 0.683, 0.3353, 0.9953], ["Ga", 0.8324, 0.6698, 0.0017], ["Ga", 0.8378, 0.1882, 0.0002], ["N", 0.1591, 0.661, 0.0107], ["N", 0.3288, 0.9957, 0.0135], ["N", 0.1678, 0.1659, 0.0136], ["N", 0.3395, 0.5044, 0.0151], ["N", 0.4991, 0.833, 0.0145], ["N", 0.5048, 0.3346, 0.0126], ["N", 0.6677, 0.6741, 0.0143], ["N", 0.8313, 0.0101, 0.0126], ["N", 0.6605, 0.165, 0.0143], ["N", 0.832, 0.5049, 0.0143], ["N", 0.0008, 0.8351, 0.0138], ["N", 0.0108, 0.3343, 0.0167], ["Ga", 0.1646, 0.6655, 0.0554], ["Ga", 0.3322, 0.9992, 0.0563], ["Ga", 0.1671, 0.1671, 0.0564], ["Ga", 0.3341, 0.5003, 0.057], ["Ga", 0.5004, 0.8333, 0.0569], ["Ga", 0.5015, 0.3334, 0.0555], ["Ga", 0.6665, 0.6677, 0.0568], ["Ga", 0.8327, 0.002, 0.056], ["Ga", 0.666, 0.1675, 0.0565], ["Ga", 0.8321, 0.4997, 0.0565], ["Ga", 0.0006, 0.8333, 0.0565], ["Ga", 0.0016, 0.3334, 0.0578], ["N", 0.0, 0.5, 0.0706], ["N", 0.1667, 0.8333, 0.0706], ["N", 0.0, 0.0, 0.0706], ["N", 0.1667, 0.3333, 0.0706], ["N", 0.3333, 0.6667, 0.0706], ["N", 0.3333, 0.1667, 0.0706], ["N", 0.5, 0.5, 0.0706], ["N", 0.6667, 0.8333, 0.0706], ["N", 0.5, 0.0, 0.0706], ["N", 0.6667, 0.3333, 0.0706], ["N", 0.8333, 0.6667, 0.0706], ["N", 0.8333, 0.1667, 0.0706], ["Ga", 0.0, 0.5, 0.1132], ["Ga", 0.1667, 0.8333, 0.1132], ["Ga", 0.0, 0.0, 0.1132], ["Ga", 0.1667, 0.3333, 0.1132], ["Ga", 0.3333, 0.6667, 0.1132], ["Ga", 0.3333, 0.1667, 0.1132], ["Ga", 0.5, 0.5, 0.1132], ["Ga", 0.6667, 0.8333, 0.1132], ["Ga", 0.5, 0.0, 0.1132], ["Ga", 0.6667, 0.3333, 0.1132], ["Ga", 0.8333, 0.6667, 0.1132], ["Ga", 0.8333, 0.1667, 0.1132], ["N", 0.1667, 0.6667, 0.1272], ["N", 0.3333, 1.0, 0.1272], ["N", 0.1667, 0.1667, 0.1272], ["N", 0.3333, 0.5, 0.1272], ["N", 0.5, 0.8333, 0.1272], ["N", 0.5, 0.3333, 0.1272], ["N", 0.6667, 0.6667, 0.1272], ["N", 0.8333, 1.0, 0.1272], ["N", 0.6667, 0.1667, 0.1272], ["N", 0.8333, 0.5, 0.1272], ["N", 0.0, 0.8333, 0.1272], ["N", 1.0, 0.3333, 0.1272], ["Ga", 0.1667, 0.6667, 0.1698], ["Ga", 0.3333, 1.0, 0.1698], ["Ga", 0.1667, 0.1667, 0.1698], ["Ga", 0.3333, 0.5, 0.1698], ["Ga", 0.5, 0.8333, 0.1698], ["Ga", 0.5, 0.3333, 0.1698], ["Ga", 0.6667, 0.6667, 0.1698], ["Ga", 0.8333, 1.0, 0.1698], ["Ga", 0.6667, 0.1667, 0.1698], ["Ga", 0.8333, 0.5, 0.1698], ["Ga", 0.0, 0.8333, 0.1698], ["Ga", 1.0, 0.3333, 0.1698], ["N", 0.0, 0.5, 0.1838], ["N", 0.1667, 0.8333, 0.1838], ["N", 0.0, 0.0, 0.1838], ["N", 0.1667, 0.3333, 0.1838], ["N", 0.3333, 0.6667, 0.1838], ["N", 0.3333, 0.1667, 0.1838], ["N", 0.5, 0.5, 0.1838], ["N", 0.6667, 0.8333, 0.1838], ["N", 0.5, 0.0, 0.1838], ["N", 0.6667, 0.3333, 0.1838], ["N", 0.8333, 0.6667, 0.1838], ["N", 0.8333, 0.1667, 0.1838], ["Ga", 0.0, 0.5, 0.2265], ["Ga", 0.1667, 0.8333, 0.2265], ["Ga", 0.0, 0.0, 0.2265], ["Ga", 0.1667, 0.3333, 0.2265], ["Ga", 0.3333, 0.6667, 0.2265], ["Ga", 0.3333, 0.1667, 0.2265], ["Ga", 0.5, 0.5, 0.2265], ["Ga", 0.6667, 0.8333, 0.2265], ["Ga", 0.5, 0.0, 0.2265], ["Ga", 0.6667, 0.3333, 0.2265], ["Ga", 0.8333, 0.6667, 0.2265], ["Ga", 0.8333, 0.1667, 0.2265], ["N", 0.1667, 0.6667, 0.2404], ["N", 0.3333, 1.0, 0.2404], ["N", 0.1667, 0.1667, 0.2404], ["N", 0.3333, 0.5, 0.2404], ["N", 0.5, 0.8333, 0.2404], ["N", 0.5, 0.3333, 0.2404], ["N", 0.6667, 0.6667, 0.2404], ["N", 0.8333, 1.0, 0.2404], ["N", 0.6667, 0.1667, 0.2404], ["N", 0.8333, 0.5, 0.2404], ["N", 0.0, 0.8333, 0.2404], ["N", 1.0, 0.3333, 0.2404], ["H", 0.3333, 1.0, 0.2626], ["H", 0.1667, 0.1667, 0.2626], ["H", 0.3333, 0.5, 0.2626], ["H", 0.5, 0.8333, 0.2626], ["H", 0.6667, 0.6667, 0.2626], ["H", 0.6667, 0.1667, 0.2626], ["H", 0.8333, 0.5, 0.2626], ["H", 0.0, 0.8333, 0.2626], ["H", 1.0, 0.3333, 0.2626], ["O", 0.8238, 0.102, 0.6512], ["O", 0.6404, 0.9777, 0.6988], ["O", 0.6599, 0.5746, 0.7014], ["Ti", 0.166, 0.6932, 0.6779], ["O", 0.0123, 0.7059, 0.6973], ["O", 0.7957, 0.486, 0.9107], ["Ti", 0.2757, 0.2323, 0.6813], ["Ti", 0.6577, 0.5254, 0.9377], ["O", 0.9234, 0.1098, 0.8631], ["Ti", 0.6336, 0.6619, 0.6712], ["O", 0.4854, 0.6841, 0.6969], ["O", 0.4548, 0.3589, 0.9145], ["Ti", 0.8274, 0.8516, 0.9377], ["Ti", 0.9633, 0.1973, 0.7624], ["O", 0.7198, 0.6711, 0.9113], ["O", 0.7962, 0.2021, 0.9087], ["O", 0.1994, 0.9973, 0.8864], ["Ti", 0.4571, 0.8214, 0.7736], ["Ti", 0.9124, 0.7, 0.818], ["Ti", 0.879, 0.6645, 0.8941], ["O", 0.357, 0.175, 0.6518], ["O", 0.828, 0.5314, 0.8018], ["O", 0.3287, 0.8305, 0.6964], ["Al", 0.8672, 0.3776, 0.8978], ["O", 0.845, 0.8168, 0.8081], ["Ti", 0.8922, 0.0019, 0.8273], ["O", 0.505, 0.5322, 0.8725], ["O", 0.3259, 0.8117, 0.9129], ["O", 0.8598, 0.8951, 0.6906], ["O", 0.7945, 0.6556, 0.9614], ["O", 0.5709, 0.3319, 0.8536], ["Ti", 0.2699, 0.7351, 0.8248], ["O", 0.4593, 0.4942, 0.7414], ["Ti", 0.4951, 0.4374, 0.8411], ["O", 0.9734, 0.2426, 0.6944], ["O", 0.0978, 0.3758, 0.7607], ["O", 0.4612, 0.096, 0.9076], ["O", 0.3307, 0.7168, 0.6505], ["O", 0.8308, 0.0823, 0.7334], ["O", 0.2653, 0.3803, 0.7009], ["O", 0.5169, 0.5167, 0.6504], ["O", 0.6183, 0.3449, 0.9559], ["O", 0.6246, 0.0817, 0.8621], ["O", 0.8509, 0.3348, 0.9748], ["O", 0.3382, 0.1003, 0.8172], ["Ti", 0.1669, 0.8625, 0.918], ["Ti", 0.5306, 0.1944, 0.6728], ["Ti", 0.462, 0.2199, 0.9345], ["O", 0.0207, 0.5842, 0.7525], ["O", 0.0534, 0.9992, 0.8458], ["O", 0.9804, 0.8509, 0.9126], ["Ti", 0.2153, 0.9769, 0.843], ["O", 0.3097, 0.3247, 0.851], ["Al", 0.943, 0.6587, 0.7339], ["O", 0.8543, 0.6649, 0.8564], ["O", 0.1964, 0.3707, 0.9624], ["O", 0.1609, 0.2129, 0.8995], ["O", 0.4435, 0.741, 0.813], ["O", 0.3167, 0.5284, 0.9101], ["O", 0.0723, 0.1174, 0.7573], ["O", 0.5716, 0.5708, 0.8123], ["Ti", 0.4627, 0.9666, 0.8848], ["Ti", 0.4974, 0.8465, 0.9408], ["O", 0.5566, 0.2965, 0.7605], ["O", 0.764, 0.5175, 0.7431], ["Ti", 0.1995, 0.6103, 0.8968], ["O", 0.2378, 0.6299, 0.8597], ["O", 0.8034, 0.2695, 0.7574], ["O", 0.3259, 0.6593, 0.7532], ["O", 0.818, 0.7064, 0.6505], ["Al", 0.1415, 0.5492, 0.7656], ["O", 0.0589, 0.5008, 0.6535], ["Ti", 0.5696, 0.4319, 0.728], ["O", 0.3626, 0.8958, 0.7953], ["Ti", 0.6247, 0.7548, 0.8103], ["O", 0.1826, 0.3066, 0.6516], ["O", 0.5332, 0.0095, 0.7572], ["O", 0.6323, 0.2061, 0.7055], ["O", 0.6198, 0.8125, 0.6513], ["O", 0.1862, 0.5538, 0.7023], ["O", 0.5052, 0.9825, 0.9611], ["Ti", 0.0422, 0.0466, 0.8871], ["O", 0.0455, 0.9874, 0.6479], ["O", 0.6399, 0.2292, 0.804], ["O", 0.1223, 0.7936, 0.6502], ["O", 0.9048, 0.1214, 0.8], ["O", 0.3375, 0.9058, 0.855], ["Ti", 0.3552, 0.5566, 0.7205], ["O", 0.6235, 0.8235, 0.7744], ["Ti", 0.7426, 0.3844, 0.7726], ["Ti", 0.4332, 0.0924, 0.783], ["O", 0.9518, 0.9592, 0.9628], ["O", 0.1111, 0.7998, 0.8248], ["O", 0.1628, 0.5975, 0.8026], ["O", 0.1653, 0.0706, 0.7014], ["O", 0.3666, 0.6757, 0.9604], ["O", 0.3266, 0.1439, 0.9598], ["Ti", 0.8298, 0.0476, 0.6877], ["O", 0.5846, 0.9113, 0.9038], ["O", 0.0008, 0.8317, 0.7461], ["O", 0.7095, 0.8955, 0.8388], ["O", 0.299, 0.0569, 0.7578], ["O", 0.6571, 0.3212, 0.6509], ["Ti", 0.1288, 0.01, 0.7406], ["O", 0.503, 0.0198, 0.6537], ["O", 0.8577, 0.9819, 0.909], ["O", 0.0443, 0.4563, 0.9051], ["O", 0.1571, 0.8378, 0.9564], ["O", 0.837, 0.3635, 0.8597], ["O", 0.5042, 0.5236, 0.9595], ["Al", 0.3397, 0.509, 0.9479], ["Ti", 0.7665, 0.0629, 0.8866], ["Ti", 0.3348, 0.3871, 0.8887], ["O", 0.6598, 0.8397, 0.9572], ["Ti", 0.6801, 0.1165, 0.7323], ["O", 0.0693, 0.6955, 0.8984], ["Ti", 0.9744, 0.8404, 0.6716], ["Ti", 0.4777, 0.8501, 0.6756], ["O", 0.4507, 0.2892, 0.6995], ["Ti", 0.1112, 0.3895, 0.6786], ["Ti", 0.6728, 0.2551, 0.8429]]}, "definitions": "The barrier for holes is the channel's valence edge less the insulator's, and that for electrons is the insulator's conduction edge less the channel's. By our own rule, the glass's valence edge passes over one filled level for every 20 anions, which in oxides usually puts it 0.2 to 0.7 eV under the highest, and with nitrogen can put it further. Its conduction edge passes over up to as many empty levels that are spread over fewer than ten atoms.", "run_times": ["r²SCAN and HSE06 on the channel's crystal (4 atoms): 11 s on 16 vCPUs (Intel Xeon).", "melt, quench and vibrations of the glass with PET-MAD, 6 runs (106 atoms): 2,330 to 3,290 s each on 4 vCPUs (AMD EPYC).", "r²SCAN relaxation of the glass in the DFT code, 6 runs (106 atoms): 191 to 702 s each on 16 vCPUs (AMD EPYC, Intel Xeon).", "levels of the glass in the DFT code, once with HSE06 and twice with dielectric-dependent PBE0, 6 runs (106 atoms): 245 to 395 s each on 16 vCPUs (AMD EPYC).", "melt and quench of the insulator on the channel with PET-MAD, 10 runs (289 atoms): 728 to 3,036 s each on 16 vCPUs (AMD EPYC, Intel Xeon).", "r²SCAN relaxation of the stack in the DFT code, 10 runs (379 atoms): 353 to 737 s each on 16 vCPUs (AMD EPYC, Intel Xeon)."]}